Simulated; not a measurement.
{"formula": "Fe2CoGe", "space_group": "F-43m", "property": "shifts of the vibrations at Γ with pressure", "method": {"name": "harmonic modes at Γ, from force constants by displacements in r²SCAN, in cells with 2% less and more volume, with the shape and atoms relaxed, in the same magnetic order", "program": "The DFT code, with our own scripts for the modes and their slopes", "known_error": "In our only test on a metal, Sb, the slope was nearly twice the measured one, while in 14 insulators without moments, half of 62 measured slopes, all under 10 cm⁻¹ per GPa, were met within 0.4."}, "notes": ["A Grüneisen parameter is −d ln ν/d ln V, and a slope is that times the frequency over the bulk modulus, both at zero pressure and 0 K.", "In our tests, two codes' Grüneisen parameters differed by up to 0.15 for lines above 170 cm⁻¹, and mostly by up to 0.4 for those from 90 to 150, and none under 90 was compared.", "The k-points can move a metal's low modes far: in our tests a denser mesh raised one by half in one metal, and made a large imaginary one real in another.", "The remaining notes are on the crystal's structure and ground state.", "r²SCAN puts the magnetic metals Cr, Fe and Co too low in energy beside many of their compounds, so one that has been made can seem unstable, most of all where that element is among its competing phases.", "r²SCAN can give a metal moments that are too large, or that the real one lacks, and can choose the wrong order."], "caution": "Some of these results are doubtful; see the notes after them.", "values": {"highest_mode_slope_cm-1_per_GPa": 2.5, "highest_mode_gruneisen_parameter": 1.67, "least_gruneisen_parameter_of_modes_from_50_cm-1": 1.67, "modes": [{"frequency_cm-1": 218, "symmetry": "T2", "allowed_in": "Raman and infrared", "gruneisen_parameter": 2.01, "slope_cm-1_per_GPa": 2.4, "kinetic_energy_and_motion": "Ge 53%, Fe 46%; stretches Fe–Ge"}, {"frequency_cm-1": 237, "symmetry": "T2", "allowed_in": "Raman and infrared", "gruneisen_parameter": 2.24, "slope_cm-1_per_GPa": 2.9, "kinetic_energy_and_motion": "Co 72%, Fe 27%; stretches Co–Ge"}, {"frequency_cm-1": 272, "symmetry": "T2", "allowed_in": "Raman and infrared", "gruneisen_parameter": 1.67, "slope_cm-1_per_GPa": 2.5, "kinetic_energy_and_motion": "Fe 82%, Ge 15%"}], "bulk_modulus_GPa": 182}, "structure": {"cell": {"a": 5.692}, "sites": [["Fe", "4a", 0, 0, 0], ["Fe", "4c", 0.25, 0.25, 0.25], ["Co", "4b", 0.5, 0.5, 0.5], ["Ge", "4d", 0.75, 0.75, 0.75]], "relaxed_in": "r²SCAN", "starting_structure": "a calculated one from the Materials Cloud three-dimensional crystals database, as copied in the data set Massive Atomic Diversity"}, "ground_state": {"method": "r²SCAN", "program": "dft", "energy_above_hull_meV_per_atom": 47, "magnetic_order": "ferromagnetic"}, "notes_on_the_results": {"notes": ["If it's really a metal, free electrons largely hide the infrared lines.", "A separate calculation of its harmonic spectrum, by frozen waves, found no imaginary mode at its own wavevectors."]}, "run_times": {"this_property": ["r²SCAN relaxation in a fixed cell, 3 runs (4 atoms, 17×17×17 k-mesh, spin-polarised, 1 step): 10 to 14 s each on 16 vCPUs (AMD EPYC), summing to 35 s.", "r²SCAN finite-difference Γ-point phonons with their ground state, 3 runs (4 atoms, 16×16×16 k-mesh, spin-polarised): 2.5 to 3.2 min each on 16 vCPUs (AMD EPYC), summing to 8.6 min.", "Together these used 2.5 vCPU-hours."]}}